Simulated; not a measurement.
{"formula": "Ni2AlO4", "space_group": "Fd-3m", "property": "relaxed structure and formation energy", "method": {"name": "r²SCAN", "program": "dft", "known_error": "On oxides and halides in our tests, it missed measured formation enthalpies by 0.07 eV per atom and volumes by 1% on average. Its competing phases and elements may have used any of our builds. Put on one zero, their energies agreed within 0.13 meV per atom in nine of ten, but about one magnetic run in fifty ended in another state."}, "notes": ["A learned potential took the relaxation's first steps, and DFT finished it. No distortion of lower symmetry was looked for, except any that an order of spins or orbitals brings, so the crystal may be unstable against one.", "The hull is built from a list of measured and predicted phases of these elements, in the same method. Most of those were relaxed by a learned potential and then loosely by DFT, which in a few left the potential's cell as it was.", "In our tests the cohesive energies of 22 transition metals missed by 0.4 eV per atom on average, and a compound carries its elements' errors in proportion.", "The states at the Fermi level are averaged over about 0.1 eV.", "The formation energy is relative to ferromagnetic fcc Ni, fcc Al and O₂ molecules.", "The relaxed crystal is itself among the listed phases, one from the Materials Project.", "Without a U, r²SCAN can turn an insulating oxide or halide with moments into a metal.", "r²SCAN can give a metal moments that are too large, or that the real one lacks, and can choose the wrong order."], "caution": "Some of these results are doubtful; see the notes after them.", "values": {"formation_energy_eV_per_atom": -1.861, "energy_above_hull_meV_per_atom": 57, "cohesive_energy_eV_per_atom": 5.33, "band_gap_eV": 0.0, "states_at_fermi_level_per_eV_per_atom": 0.52, "unenhanced_sommerfeld_coefficient_mJ_per_K2_per_mol_of_atoms": 1.22, "density_g_per_cm3": 5.23, "volume_Å3_per_atom": 9.46, "magnetic_order": "ferromagnetic", "kind_of_order_is_decided_in_this_method": false, "net_moment_μB_per_formula_unit": 3.0, "dimensions_of_bonding": 3, "is_polar": false, "nearest_neighbours_Å": {"Al–O": 1.8, "Ni–O": 2.0}, "neighbours": {"Ni": "6 O at 2.00 Å [NiO₆ octahedron]", "Al": "4 O at 1.80 Å [AlO₄ tetrahedron]", "O": "1 Al at 1.80 Å and 3 Ni at 2.00 Å"}, "shortest_distances_of_other_pairs_Å": {"Ni–Ni": 2.86, "Ni–Al": 3.35, "Al–Al": 3.5}, "lowest_mixture_of_other_formulas": [{"formula": "Ni3O4", "space_group": "Fd-3m", "share_of_atoms": 0.5, "formation_energy_eV_per_atom": -1.127, "structure_is_by_analogy": true}, {"formula": "NiAl2O4", "space_group": "P4_122", "share_of_atoms": 0.5, "formation_energy_eV_per_atom": -2.709, "structure_is_from": "OQMD"}], "energy_above_that_mixture_meV_per_atom": 57}, "structure": {"origin_choice": 2, "cell": {"a": 8.091}, "sites": [["Ni", "16c", 0, 0, 0], ["Al", "8b", 0.375, 0.375, 0.375], ["O", "32e", 0.2468, 0.2468, 0.2468]], "relaxed_in": "r²SCAN", "before_relaxation": {"source": "a calculated one from the Materials Project", "space_group": "Fd-3m", "origin_choice": 2, "cell": {"a": 8.091}, "sites": [["Ni", "16c", 0, 0, 0], ["Al", "8b", 0.375, 0.375, 0.375], ["O", "32e", 0.2469, 0.2469, 0.2469]]}}, "notes_on_the_results": {"notes": ["Through its 6 O, Ni shares edges with 6 Ni, and corners with 6 Al. Through its 4 O, Al shares corners with 12 Ni.", "Another structure of this formula, one from the Materials Project in space group Imma, lies 10 meV per atom below the crystal. That structure has a formation energy of −1.871 eV per atom and 9.5 Å³ per atom, and is listed with 14 atoms in its primitive cell. On its own mesh of k-points, that structure's gap is zero in r²SCAN (a full calculation may find another magnetic order, and a gap that differs by about 1 eV).", "The magnetic order is undecided, since the lowest states are too close to rank with confidence."]}, "run_times": {"relaxation_and_ground_state": ["The learned potential PET-OMat, first guess at the structure, which DFT may not use (14 atoms): 8 s on 4 vCPUs (Intel Xeon).", "r²SCAN single point, 3 runs (14 atoms, spin-polarised): from 4 s (4×4×4 k-mesh) to 16 s (864 k-points) on 4 vCPUs, summing to 28 s.", "r²SCAN relaxation (14 atoms, 7×7×7 k-mesh, spin-polarised, 5 steps): 5 s on 16 vCPUs (AMD EPYC).", "r²SCAN single point, 8 runs: from 4 s (14 atoms, 5×5×5 k-mesh, light settings) to 26 s (28 atoms, 36 k-points, spin-polarised) on 4 vCPUs, summing to 1.8 min.", "r²SCAN single point (28 atoms, 432 k-points, spin-polarised): 32 s on 16 vCPUs (AMD EPYC).", "r²SCAN relaxation, 3 runs (28 atoms, spin-polarised): from 27 s (150 k-points, 7 steps) to 91 s (150 k-points, 14 steps) on 16 vCPUs, summing to 2.8 min.", "r²SCAN single point with band energies, 2 runs (14 atoms, 864 k-points, spin-polarised): 24 s (bands at 3 k-points) and 29 s (bands at 72 k-points) on 4 vCPUs (Intel Xeon).", "Together these used 67 vCPU-minutes."]}}